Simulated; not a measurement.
{"formula": "InTiF5", "space_group": "Immm", "property": "dielectric response", "method": {"name": "r²SCAN+U (U = 1.4 eV on Ti) perturbation theory, at 0 K", "program": "dft", "known_error": "In our tests against measurements, in r²SCAN without a U, electronic permittivities under 5, in transition metals' compounds, were typically 10% off (4 crystals)."}, "notes": ["The indices and the reflectance, at normal incidence, hold well below the gap and above the vibrations, and the polarisability is by Clausius and Mossotti's relation. A single permittivity is a mean over directions, and the single index and the reflectance follow from the mean electronic permittivity. The principal indices are listed lowest first, and the birefringence is their spread.", "Tensors have x along a and y in the plane of a and b, and a Born tensor is that of the atom at its site's listed position, with a row for each direction of the field. An element's sites are numbered in the structure's order.", "The listed frequencies are harmonic, at Γ and transverse, with each degenerate set given once, and a negative one is imaginary. Stability away from Γ wasn't calculated.", "The remaining notes are on the crystal's structure and ground state.", "In our tests on five chlorides and bromides, the gap in r²SCAN with a U was up to 1.5 eV too narrow. We have tested no fluoride, whose gap may be several eV too narrow."], "caution": "Some of these results are doubtful; see the notes after them.", "structure": {"cell": {"a": 3.913, "b": 7.67, "c": 8.95}, "sites": [["In", "2a", 0, 0, 0], ["Ti", "2c", 0.5, 0.5, 0], ["F", "2d", 0.5, 0, 0.5], ["F", "4h", 0, 0.2421, 0.5], ["F", "4i", 0, 0, 0.2949]], "relaxed_in": "r²SCAN+U (U = 1.4 eV on Ti)", "starting_structure": "a calculated one from the Alexandria database"}, "values": {"static_permittivity": null, "electronic_permittivity": 2.9, "ionic_permittivity": null, "refractive_index": 1.7, "principal_refractive_indices": [1.66, 1.692, 1.754], "birefringence": 0.094, "reflectance_below_the_gap": 0.068, "electronic_polarisability_Å3_per_formula_unit": 12.4, "static_permittivity_tensor": null, "electronic_permittivity_tensor": [[2.86, 0, 0], [0, 3.08, 0], [0, 0, 2.76]], "born_charges_e": [{"site": "In", "mean": 1.88, "tensor": [[1.67, 0, 0], [0, 1.81, 0], [0, 0, 2.16]]}, {"site": "Ti", "mean": 5.2, "tensor": [[4.96, 0, 0], [0, 5.6, 0], [0, 0, 5.05]]}, {"site": "F1", "mean": -1.4, "tensor": [[-3.13, 0, 0], [0, -0.58, 0], [0, 0, -0.48]]}, {"site": "F2", "mean": -1.52, "tensor": [[-1.22, 0, 0], [0, -2.91, 0], [0, 0, -0.43]]}, {"site": "F3", "mean": -1.33, "tensor": [[-0.53, 0, 0], [0, -0.51, 0], [0, 0, -2.94]]}], "infrared_active_frequencies_cm-1": [27, 38, 52, 60, 124, 151, 167, 278, 279, 443, 541, 590], "permittivity_that_each_adds": null, "other_optical_frequencies_cm-1": [-16, 161, 184, 276, 479, 597], "highest_polar_longitudinal_frequency_cm-1": 734}, "ground_state": {"method": "r²SCAN+U", "program": "dft", "energy_above_hull_meV_per_atom": 85, "magnetic_order": "none"}, "notes_on_the_results": {"notes": ["The static permittivity is too unsure to count as a result. A polar vibration, at 27 cm⁻¹, is too near zero to tell whether the crystal would distort, since for such a vibration a real frequency under 27 cm⁻¹ can't be told from an imaginary one. As calculated, the static permittivity would be 47.8 along a, 21.4 along b and 17.8 along c, with a mean of 29.0.", "The lowest optical vibration's kinetic energy is 100% F, and the highest one's 100% F.", "By site, the lowest vibration's kinetic energy is 51% F3 and 49% F2.", "The structure's symmetry forbids piezoelectricity.", "The remaining notes are on the crystal's structure and ground state.", "The crystal's relaxation began in space group Imm2 with 7 atoms in the primitive cell, and ended within 0.03 Å of the higher symmetry of space group Immm."]}, "run_times": {"this_property": ["r²SCAN+U DFPT Γ-point phonons, permittivity and Born charges with their ground state (7 atoms, 135 k-points, further k-points of its own for the field's response): 26 s on 16 vCPUs (AMD EPYC)."]}}